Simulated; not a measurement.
{"formula": "SbTeI", "space_group": "C2/m", "property": "the gap in a hybrid that is tuned to an exact condition in this crystal", "method": {"name": "an optimally tuned hybrid, starting from the crystal as relaxed in r²SCAN+rVV10", "program": "Our DFT code; Quantum ESPRESSO 7.5 and the patched development version 8.0dev_s227 for the tuning; Wannier90 4.0.3", "run_in": "an optimally tuned hybrid with spin–orbit coupling", "in_general": "It is a PBE-based variant of Wing et al.'s hybrid (arXiv:2012.03278). Exact exchange has a share 1/ε∞ at long range. At short range it is tuned until removing an electron from a valence Wannier function costs its level's depth. Elements beyond Ni bring spin–orbit coupling. On 16 simple solids' measured cells, ours missed measured gaps by 0.13 eV on average, 0.4 at worst, allowing for omitted zero-point motion. Quantum ESPRESSO gives the energies, Wannier90 the function, pydefect the images' term and our DFT code the bands. Our own scripts find the share and the function's level and spread, and take spin–orbit coupling and off-mesh edges from a simpler hybrid.", "caveats": ["With r²SCAN's permittivity in place of a hybrid's, this version's gaps lay 0.1 eV under the published method's on average in 16 solids, and 0.3 eV under at most.", "It is sometimes given in P-1, a subgroup of this structure's C2/m."]}, "notes": ["The crystal as relaxed in r²SCAN+rVV10 was calculated, with no atom moved, in a hybrid based on PBE whose share of exact exchange changes smoothly with the distance between electrons, from one value to another, and is half-way at 1.3 Å. That distance, set by a range parameter of 0.2 per bohr, is held fixed. Quantum ESPRESSO and Wannier90 tuned the share, and our DFT code gave the bands."], "caution": "Some of these results are doubtful; see the notes after them.", "structure": {"cell": {"a": 13.865, "b": 4.25, "c": 9.355, "beta": 129.02}, "sites": [["Sb", "4i", 0.1322, 0, 0.2553], ["Te", "4i", 0.1761, 0, 0.5955], ["I", "4i", 0.4193, 0, 0.1359]], "relaxed_in": "r²SCAN+rVV10", "starting_structure": "a measured one from the Crystallography Open Database"}, "values": {"band_gap_by_the_optimally_tuned_hybrid_in_eV": 1.07, "excess_of_the_least_direct_gap_over_the_band_gap_by_the_optimally_tuned_hybrid_in_eV": 0.32, "tuned_share_of_exact_exchange_at_short_range_in_%": 21.7, "spread_of_the_Wannier_function_that_it's_tuned_on_in_Å²": 4.74}, "notes_on_the_results": {"notes": ["At long range the share is 9.2%, the inverse of the electronic permittivity, which by perturbation theory in r²SCAN is 10.9, the mean of the principal values 7.4, 11.0 and 14.2. One share is a rough description of screening that differs so much by direction.", "The share at short range was tuned on a Wannier function of the topmost isolated valence bands (6 per formula unit). Of the functions nearest to Te, which make up 67% of the levels near the valence top, it had the highest mean level in a first trial. Its centre is 0.67 Å from Te, and its spread is 4.74 Å². The functions nearest to I make up 33%, and tuning on one of them could move the gap by a few tenths of an eV or more.", "In exact theory, taking an electron out of the highest filled level costs just that level's depth. A solid's bands are too spread out to show whether a hybrid obeys this, so it is asked of the function. In a cell of 30 atoms, with 0.19 eV added for the hole's periodic images, taking the electron out cost 0.02 eV more than the depth at a share of 20%, and 0.03 eV less than the depth at a share of 24%. A straight line through those gives the tuned share, 21.7%. An error of a tenth in the images' term would move that by 1.5 points.", "Band gap in the tuned hybrid, with spin–orbit coupling: 1.07 eV, indirect, from a point near k = (0.01, 0.12, −0.01) to a point near k = (0.27, 0, 0.38). The least direct gap is 1.39 eV, at a point near k = (0.34, 0, 0.35). Without the coupling the band gap is 1.22 eV. The change that the coupling makes was found on a coarser k-mesh. Here k is in the reciprocal axes of the conventional cell."]}, "run_times": {"this_calculation": ["Our DFT code, r²SCAN DFPT permittivity and Born charges with their ground state (6 atoms, 120 k-points, 320-point k-mesh for the field's response in a reduced basis): 2.1 min on 16 vCPUs (AMD EPYC).", "pydefect, image-charge correction: 3 s on 4 vCPUs (AMD EPYC).", "Our DFT code, PBE-based global hybrid single point, 2 runs (6 atoms): 32 s (45 k-points) and 2.0 min (81 k-points) on 16 vCPUs (Intel Xeon).", "Our DFT code, PBE-based global hybrid single point with band energies, 2 runs (6 atoms, bands at 7 k-points): 76 s (45 k-points) and 77 s (81 k-points) on 16 vCPUs.", "Our DFT code, range-separated hybrid single point, 2 runs (6 atoms): 38 s (45 k-points) and 65 s (81 k-points) on 16 vCPUs (Intel Xeon).", "Our DFT code, r²SCAN+SOC single point with band energies (6 atoms, 60 k-points, with a search for the band edges over many further k-points): 1.7 min on 16 vCPUs (AMD EPYC).", "Our DFT code, PBE-based global hybrid+SOC single point with band energies (6 atoms, 45 k-points, bands at 4 k-points): 3.9 min on 16 vCPUs (AMD EPYC)."]}}